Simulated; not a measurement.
{"formula": "Cs", "space_group": "Fm-3m", "property": "sound speeds, the Debye temperature, and rough estimates of the thermal conductivity", "method": {"name": "Christoffel's equation for sound, starting from the crystal as relaxed in LAK", "program": "VASP 6.6.1", "in_general": "The elastic constants, from strained cells in the ground state's own method, give the speeds and the Debye temperature. Cahill's model gives the conductivity of a glass, and Slack's formula a rough one for the crystal, with no scattering calculated and the anharmonicity guessed from Poisson's ratio. In our test on 51 measured crystals, with r²SCAN's elastic constants, Slack's was typically off by a factor of 2.6, either way. The ground state's own program gives the stresses. Our own scripts fit the elastic constants to them, and apply the published formulas."}, "caution": "Some of these results are doubtful; see the notes after them.", "structure": {"cell": {"a": 7.792}, "sites": [["Cs", "4a", 0, 0, 0]], "relaxed_in": "LAK", "starting_structure": "a calculated one from the Materials Project"}, "values": {"longitudinal_sound_speed_of_a_polycrystal_in_km/s": null, "shear_sound_speed_of_a_polycrystal_in_km/s": null, "Debye_mean_of_the_sound_speeds_in_km/s": null, "highest_sound_speed_in_any_direction_in_km/s": null, "lowest_sound_speed_in_any_direction_in_km/s": null, "acoustic_impedance_of_a_polycrystal_in_MRayl": null, "Debye_temperature_from_the_elastic_constants_in_K": null, "least_lattice_thermal_conductivity_at_300_K_by_Cahill's_model_in_W/(m_K)": null, "lattice_thermal_conductivity_at_300_K_by_Slack's_formula_in_W/(m_K)": null}, "notes_on_the_results": {"notes": ["Sound, from the elastic constants by VASP's LAK: there are no speeds to give.", "Elastic constants in GPa (atoms relaxed under strains of about 2%): C₁₁ = 2.1, C₁₂ = 2.0, C₄₄ = 1.2.", "Hill's mean would give a bulk modulus of 2.0 GPa and a shear modulus of 0.4 GPa. Those may be far off, and don't count as results, since a strain in the proportions ε₁ = ε₂ = −0.5, ε₃ = 1 costs too little to tell whether the crystal is mechanically stable."]}, "run_times": {"this_calculation": ["The learned potential PET-OMat, finite-difference Hessian to precondition DFT's relaxation, 2 runs (1 atom): 1 s each on 4 vCPUs (AMD EPYC).", "VASP, LAK relaxation in a fixed cell for the elastic constants, 2 runs (1 atom, 15×15×15 k-mesh, 1 step): 2.1 to 3.0 min each on 16 vCPUs.", "Together these used 82 vCPU-minutes."]}}